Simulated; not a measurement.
{"reaction": "SeH(NEtMe) → SeH + NEtMe", "what": "Loss of NEtMe from (ethylmethylamido)hydridoselenium as a radical, in the gas", "ligands": {"NEtMe": "ethylmethylamido"}, "about": "Each species is calculated as one uncharged molecule in vacuum, in its lowest form found, whatever its form in a real solid, liquid or vapour. Molecules are chosen to fill series, and some have never been made.", "series": ["Loss of NEtMe from MH(NEtMe) as a radical, in the gas", "Loss of X from SeHX as a radical, in the gas", "Loss of NEtMe from Se(NEtMe)Z as a radical, in the gas"], "method": {"program": "The DFT code, in Gaussian basis sets, with all electrons and scalar relativity (X2C).", "structures": "Shapes, conformers and spins were searched with the learned potential OrbMol-v2. The lowest few of each spin were then relaxed in PBE0-D3(BJ), which also gave the harmonic vibrations. That used x2c-TZVPPall on C and H, and the energies' basis on other atoms.", "energies": "Single points on those structures, each with a search for lower electronic states, in x2c-TZVPPall (quadruple zeta from K on) with added diffuse functions, and with no counterpoise correction. Open shells are unrestricted, and so is a singlet where that lowers it. Each species has the spin that is lowest in ωB97M-V, which is the main method. ωB97M(2) is a double hybrid.", "CCSD(T)": "On restricted Hartree–Fock orbitals, in x2c-TZVPPall, plus MP2's change on going to x2c-QZVPPall with added diffuse functions. Hf to Hg instead have cc-pwCVTZ-PP and cc-pwCVQZ-PP, with core potentials. The valence is correlated, with any shells just under it, and the rest is frozen. It isn't extrapolated to a complete basis.", "thermal_terms": "An ideal gas at 1 bar, of rigid rotors with PBE0-D3(BJ)'s unscaled harmonic vibrations. The entropy of modes under about 100 cm⁻¹ is damped by Grimme's formula. Only one conformer counts, so entropies and free energies of floppy molecules are rough. All the methods share these terms, and the spin–orbit shift.", "charges_and_bond_orders": "Intrinsic charges and spin populations come from the DFT code's own form of intrinsic atomic orbitals, and bond orders are Wiberg–Mayer indices in similar orbitals.", "spin_orbit_coupling": "Only degenerate radicals' first-order lowering is counted, from their PBE0 orbitals, or for a free atom from the DFT code's built-in PBE atom."}, "check_against_measurements": "This reaction counts as unchecked, as the check had too few cases like it. On 36 measured main-group bond enthalpies (nearly all to H, halogens or alkyls, and none of them to Ga or In), ωB97M-V is off by a mean of 10 kJ/mol (3.1%), and passes the marks that were set beforehand.", "check_of_the_search": "Of 139 random reactions that were searched again, with 2.5 times the effort and other random starts, 0 of 263 species and 2 of 32 saddles came out over 4 kJ/mol lower. The largest fall in a barrier was 41 kJ/mol (13%). The reaction enthalpies moved by a mean of 0.1 kJ/mol (0.04%). That leaves out 1 whose repeat hadn't ended.", "products_less_reactants": {"enthalpy_at_298_K_kJ_per_mol": {"ωB97M-V": 195.5, "PBE0-D3(BJ)": 194.0, "r²SCAN-D4": 180.6, "ωB97M(2)": 209.5, "CCSD(T)": 204.5}, "agreement": "The 5 values agree on its sign. They span 29 kJ/mol, or 15% of ωB97M-V's.", "its_parts_kJ_per_mol": {"ωB97M-V electronic energy": 218.9, "spin–orbit shift": -10.6, "PBE0-D3(BJ) zero-point energy": -18.2, "heating to 298 K": 5.4}, "PBE0-D3(BJ)_entropy_at_298_K_J_per_mol_K": 165, "ωB97M-V_Gibbs_energy_at_1_bar_kJ_per_mol": {"298 K": 146, "500 K": 114, "700 K": 82}, "D3(BJ)_dispersion's_part_of_PBE0's_value_kJ_per_mol": 11.2}, "the_broken_bond_in_PBE0-D3(BJ)": {"ligand": "NEtMe", "distances_Å": {"Se–N": 1.842}, "bond_order": 0.96, "relaxed_force_constant_N_per_m": 282, "ligand's_intrinsic_charge_e": -0.17, "ligand's_Bader_charge_e": -0.31, "electronic_energy_to_part_the_unrelaxed_fragments_kJ_per_mol": 222, "their_relaxation_afterwards_kJ_per_mol": {"the rest": 0, "the ligand": -5}}, "ceilings_on_the_rate": {"method": "A rough ceiling, as no path was searched: the equilibrium constant, times the rate at which the two products would rejoin if every collision of hard spheres 5 Å across did so, and at most kT/h. A barrier to rejoining, a change of spin or the need to line up makes the real rate lower, perhaps by powers of ten. It's the forward rate alone, in the high-pressure limit, so a small molecule at a reactor's pressure can be far slower, and a surface far faster. The rates aren't checked against measurements, and an error of 10 kJ/mol changes one 8-fold at 300 °C. The methods share their entropies, whose error can be tenfold too, and isn't in the spread.", "200 °C": {"log10_of_the_rate_per_s": {"ωB97M-V": -3.2, "PBE0-D3(BJ)": -3.1, "r²SCAN-D4": -1.6, "ωB97M(2)": -4.8, "CCSD(T)": -4.2}, "spread_across_methods_in_powers_of_ten": 3.2, "in_ωB97M-V": {"set_by": "the products' parting", "ΔH_kJ_per_mol": 196, "log10_of_the_prefactor_of_exp(−ΔH/RT)_per_s": 18.4}}, "300 °C": {"log10_of_the_rate_per_s": {"ωB97M-V": 0.5, "PBE0-D3(BJ)": 0.6, "r²SCAN-D4": 1.8, "ωB97M(2)": -0.8, "CCSD(T)": -0.4}, "spread_across_methods_in_powers_of_ten": 2.6, "in_ωB97M-V": {"set_by": "the products' parting", "ΔH_kJ_per_mol": 195, "log10_of_the_prefactor_of_exp(−ΔH/RT)_per_s": 18.3}}, "400 °C": {"log10_of_the_rate_per_s": {"ωB97M-V": 3.0, "PBE0-D3(BJ)": 3.2, "r²SCAN-D4": 4.2, "ωB97M(2)": 2.0, "CCSD(T)": 2.3}, "spread_across_methods_in_powers_of_ten": 2.2, "in_ωB97M-V": {"set_by": "the products' parting", "ΔH_kJ_per_mol": 195, "log10_of_the_prefactor_of_exp(−ΔH/RT)_per_s": 18.2}}}, "species": [{"species": "SeH(NEtMe)", "name": "(ethylmethylamido)hydridoselenium", "formula": "C3H9NSe", "spin": "singlet", "starts_relaxed": {"by the learned potential": 32, "by DFT, until clearly higher": 2}, "in_PBE0-D3(BJ)": {"bonds_to_the_centre": [{"ligand": "H", "count": 1, "distances_Å": {"Se–H": 1.487}, "bond_order": 0.94, "relaxed_force_constant_N_per_m": 303, "ligand's_intrinsic_charge_e": 0.02}, {"ligand": "NEtMe", "count": 1, "distances_Å": {"Se–N": 1.842}, "bond_order": 0.96, "relaxed_force_constant_N_per_m": 282, "ligand's_intrinsic_charge_e": -0.17}], "angles_degrees": {"H–Se–N": [98]}, "centre's_charge_e": {"intrinsic": 0.14, "Bader": 0.45}, "dipole_moment_D": 1.39, "highest_filled_level_eV": -6.65, "orbital_gap_eV": 6.35, "zero_point_energy_kJ_per_mol": 310.4, "entropy_at_298_K_J_per_mol_K": 354, "strongest_harmonic_infrared_bands_[cm⁻¹,km/mol]": [[2281, 57], [2949, 46], [2966, 78], [3052, 38], [3067, 40]], "atoms_Å": "Se 0.000 0.000 0.000; H 0.285 -1.292 -0.679; C -2.594 0.978 -1.709; C -1.251 0.766 -2.368; N -0.123 1.066 -1.498; C 1.124 1.133 -2.232; H -2.733 0.298 -0.867; H -3.395 0.798 -2.427; H -2.681 2.001 -1.339; H -1.159 1.443 -3.224; H -1.179 -0.259 -2.771; H 1.380 0.183 -2.727; H 1.040 1.905 -3.002; H 1.937 1.398 -1.558"}}, {"species": "SeH", "name": "selenium monohydride", "formula": "HSe", "spin": "doublet", "⟨S²⟩_in_ωB97M-V": 0.753, "starts_relaxed": {"by the learned potential": 8, "by DFT, until clearly higher": 1}, "in_PBE0-D3(BJ)": {"bonds_to_the_centre": [{"ligand": "H", "count": 1, "distances_Å": {"Se–H": 1.468}, "bond_order": 0.99, "relaxed_force_constant_N_per_m": 346, "ligand's_intrinsic_charge_e": 0.09}], "centre's_charge_e": {"intrinsic": -0.09, "Bader": 0.09}, "centre's_intrinsic_spin_population": 1.02, "dipole_moment_D": 0.48, "highest_filled_level_eV": -6.99, "orbital_gap_eV": 2.6, "zero_point_energy_kJ_per_mol": 14.5, "entropy_at_298_K_J_per_mol_K": 205, "strongest_harmonic_infrared_bands_[cm⁻¹,km/mol]": [[2429, 10]], "atoms_Å": "Se 0.000 0.000 0.000; H -0.220 0.365 1.405"}}, {"species": "NEtMe", "name": "ethylmethylaminyl radical", "formula": "C3H8N", "smiles": "CC[N]C", "spin": "doublet", "⟨S²⟩_in_ωB97M-V": 0.754}], "run_times": ["search over shapes, conformers and spins, with the learned potential OrbMol-v2, 3 runs (2 to 14 atoms): 12 to 55 s each on 4 vCPUs (AMD EPYC, Intel Xeon).", "PBE0-D3(BJ) relaxations and vibrations, in the DFT code, 3 runs (2 to 14 atoms): 8 to 213 s each on 4 vCPUs (AMD EPYC).", "single points in four functionals, with PBE0's charges and bond orders, in the DFT code, 3 runs (2 to 14 atoms): 10 to 129 s each on 4 vCPUs (AMD EPYC).", "CCSD(T) in a triple-zeta basis, and MP2 in a quadruple-zeta one, in the DFT code (14 atoms): 71 s on 16 vCPUs (AMD EPYC).", "CCSD(T) in a triple-zeta basis, and MP2 in a quadruple-zeta one, in the DFT code (2 atoms): 4 s on 4 vCPUs (AMD EPYC).", "CCSD(T) in a triple-zeta basis, and MP2 in a quadruple-zeta one, in the DFT code (12 atoms): 94 s on 8 vCPUs (AMD EPYC).", "PBE0-D3(BJ) single points of the two unrelaxed fragments, in the DFT code (12 atoms): 10 s on 4 vCPUs (AMD EPYC)."]}